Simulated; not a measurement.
{"formula": "Ba5InSe6", "space_group": "C2/m", "property": "effective masses", "method": {"name": "r²SCAN+rVV10 without spin–orbit coupling or phonons, as the bare bands' conductivity masses, averaged over each edge's carriers at 300 K", "program": "The DFT code and BoltzTraP2 26.3.1"}, "notes": ["A carrier's mass is the harmonic mean over directions.", "The distance to the next band is the least at one k-point, among the states within 0.1 eV of the edge.", "Spin–orbit coupling on its heavy atoms can change the masses markedly.", "The moments are held in their order, which a real crystal may have lost at 300 K. Another order, even of nearly the same energy, can halve or double a heavy mass.", "The remaining notes are on the crystal's structure and ground state.", "r²SCAN+rVV10 can choose the wrong magnetic order, or give one to a crystal that really has none."], "caution": "Some of these results are doubtful; see the notes after them.", "values": {"electron_mass_mₑ": 8.1, "electron_masses_by_direction_mₑ": {"at 14° from c": 6.0, "at 14° from the normal to the bc plane": 8.1, "along b": 13}, "electron_density_of_states_mass_mₑ": 4.4, "effective_density_of_conduction_states_at_300_K_per_cm3": 2.3e+20, "distance_to_the_next_conduction_band_of_its_spin_eV": 1.02, "hole_mass_mₑ": 9.5, "hole_masses_by_direction_mₑ": {"at 6° from [10−1]": 7.7, "at 6° from [101]": 10, "along b": 12}, "hole_density_of_states_mass_mₑ": 11, "effective_density_of_valence_states_at_300_K_per_cm3": 9.3e+20, "distance_to_the_next_valence_band_of_its_spin_eV": 1.06}, "structure": {"cell": {"a": 7.974, "b": 13.807, "c": 7.969, "beta": 109.51}, "sites": [["Ba", "2a", 0, 0, 0], ["Ba", "4g", 0, 0.3332, 0], ["Ba", "4h", 0, 0.1665, 0.5], ["In", "2d", 0, 0.5, 0.5], ["Se", "4i", 0.2606, 0, 0.7427], ["Se", "8j", 0.2411, 0.3397, 0.7425]], "relaxed_in": "r²SCAN+rVV10", "starting_structure": "a calculated one from the Alexandria database"}, "ground_state": {"method": "r²SCAN+rVV10", "program": "dft", "energy_above_hull_meV_per_atom": 99, "magnetic_order": "antiferromagnetic"}, "notes_on_the_results": {"notes": ["The gap of these bands, 0.28 eV, is well under HSE06's, 0.59, so their edges may be other states than the real ones, or have other shapes.", "The magnetic cell is twice as large as the crystal's primitive cell. That folds the bands, so the next band can be the same one, brought from another wavevector.", "The remaining notes are on the crystal's structure and ground state.", "In r²SCAN+rVV10, a gap as narrow as this crystal's is often half the real one, or less."], "on_the_method": {"known_error": "We have no test on magnets or on bands as narrow as its electrons' and holes', whose masses depend strongly on the functional, and whose real carriers often hop as small polarons."}}, "run_times": {"this_property": ["r²SCAN+rVV10 single point with band energies, 6 runs (24 atoms, 135 k-points, spin-polarised): from 89 s (bands at 24 k-points) to 8.1 min (bands at 320 k-points) on 16 vCPUs (Intel Xeon), summing to 31 min.", "BoltzTraP2, band interpolation and Boltzmann transport (24 atoms, 4 bands, 363 irreducible k-points): 3 s on 4 vCPUs (AMD EPYC).", "Together these used 8.2 vCPU-hours."]}}